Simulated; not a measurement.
{"formula": "Ti3Ru4Zn", "space_group": "R-3m", "property": "electric field gradients and quadrupole couplings", "method": {"name": "r²SCAN", "program": "dft", "known_error": "In our tests on 74 crystals, 83 quadrupole couplings of various elements lay typically 10% from the measured ones, and within 25% four times in five, though small ones can be far off."}, "notes": ["The gradients are for atoms at rest. Vzz is the tensor's principal value of largest size. A coupling is the size of eQVzz/h, for the isotope's tabulated quadrupole moment Q (Stone, IAEA, INDC(NDS)-0833, 2021). A site's number counts its element's sites in the structure's order."], "caution": "Some of these results are doubtful; see the notes after them.", "structure": {"cell": {"a": 4.319, "c": 20.926}, "sites": [["Ti", "3a", 0, 0, 0], ["Ti", "6c", 0, 0, 0.2447], ["Ru", "6c", 0, 0, 0.1216], ["Ru", "6c", 0, 0, 0.3742], ["Zn", "3b", 0, 0, 0.5]], "relaxed_in": "r²SCAN", "starting_structure": "a guess, made by putting other elements into another crystal's structure, and relaxing or resizing it with learned potentials"}, "values": {"sites": {"Ti1": {"Vzz_1e21_V_per_m2": 0.7, "asymmetry": 0.0, "isotope": "49Ti", "quadrupole_coupling_size_MHz": 4.15, "highest_NQR_line_MHz": 0.89}, "Ti2": {"Vzz_1e21_V_per_m2": 0.89, "asymmetry": 0.0, "isotope": "49Ti", "quadrupole_coupling_size_MHz": 5.29, "highest_NQR_line_MHz": 1.13}, "Ru1": {"Vzz_1e21_V_per_m2": 9.12, "asymmetry": 0.0, "isotope": "101Ru", "quadrupole_coupling_size_MHz": 101, "highest_NQR_line_MHz": 30.4}, "Ru2": {"Vzz_1e21_V_per_m2": -1.6, "asymmetry": 0.0, "isotope": "101Ru", "quadrupole_coupling_size_MHz": 17.8, "highest_NQR_line_MHz": 5.33}, "Zn": {"Vzz_1e21_V_per_m2": 0.05, "asymmetry": 0.0, "Vzz_axis": "along c (towards a neighbouring Ru)", "isotope": "67Zn", "quadrupole_coupling_size_MHz": 0.156, "highest_NQR_line_MHz": 0.047}}}, "ground_state": {"method": "r²SCAN", "program": "dft", "energy_above_hull_meV_per_atom": 4, "magnetic_order": "none"}, "notes_on_the_results": {"notes": ["At Zn, a coarser mesh of k-points changes the gradient by 13%.", "At Ti1, Ti2, Ru1 and Ru2, a coarser mesh of k-points may change the gradient by up to a quarter, or by 0.04 × 10²¹ V/m² where it is small."]}, "run_times": {"this_property": ["r²SCAN single point with electric field gradients (8 atoms, 4,000 k-points): 19 s on 16 vCPUs (AMD EPYC).", "r²SCAN single point with electric field gradients (8 atoms, 1,728 k-points): 29 s on 4 vCPUs (AMD EPYC).", "Together these used 7.0 vCPU-minutes."]}}